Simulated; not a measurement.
{"formula": "MoS2", "space_group": "P6_3/mmc", "property": "a dopant's or impurity's charge states, levels and formation energy", "of": {"defect": "F on S's site"}, "series": ["Guests on S's site in MoS2 (P6_3/mmc)", "F on S's site in different crystals"], "results": {"r²SCAN+rVV10": {"method": {"name": "r²SCAN+rVV10 supercell at one k-point, searched from several starting structures in PBEsol, corrected for its size, and set against HSE06's band edges, with the energies of the states that are stable or nearly so from a larger supercell of 114 atoms at four k-points", "program": "VASP 6.6.1 for the supercells and the alignment of the band edges, and our DFT code for the host's permittivities, gap in HSE06 and competing phases, with our own scripts for the search, the relaxations and the size correction", "known_error": "As it's run here, 16 levels of single donors were 0.12 eV from measured ones on average, or 39% of their mean depth. It gave no value for 4 more, which may be the harder ones. The tests of the method as it's run here weren't blind: the calculation, and our rules for which values count, were refined after results on those cases had been seen, though nothing was fitted to them. With earlier builds and no larger supercell, a blind test missed our pass mark on 20 donors, whose depths were 0.15 eV from measured ones on average (75% of the mean depth). Formation energies were checked only for 8 interstitial 3d metals in Si, and were 0.43 eV (16%) from measured ones on average, and mostly too low.", "formation_energies": "They are VASP's, all raised by 0.03 eV, which is our DFT code's difference from it on single points at a charge of +1, each with its own elements. That is because VASP's PAW files here are lighter."}, "values": {"host_band_gap_in_HSE06_eV": 1.48, "stable_charges": [1, 0, -1], "transition_levels": [{"charges": "+1/0", "above_valence_band_eV": 0.79, "below_conduction_band_eV": 0.69}, {"charges": "0/-1", "above_valence_band_eV": 1.35, "below_conduction_band_eV": 0.13}], "formation_energy_with_fermi_level_at_valence_band_top_eV": {"+1": 0.64, "0": 1.43, "-1": 2.78}, "formation_energy_with_fermi_level_in_mid_gap_eV": 1.38, "growth_for_these_energies": {"favours_the_defect": "most", "chemical_potentials_from_elements_at_0_K_eV": {"F": -3.49, "S": -1.49}, "in_equilibrium_with": ["elemental Mo", "solid MoF₃ from the Materials Project"]}, "unpaired_electrons": {"+1": 0, "0": 1, "-1": 0}, "capture_of_a_carrier": {"check_of_the_relaxation_energy": {"method": "r²SCAN+rVV10 in VASP, on its own structures, corrected for each cell's size", "in_the_first_supercell_at_one_k_point_eV": 0.36, "in_114_atoms_with_four_k_points_eV": 0.36}, "charge_before": 0, "captures": "hole", "zero_phonon_line_eV": 0.79, "relaxation_energy_eV": 0.36, "mean_phonon_energy_meV": 24, "huang_rhys_factor": 14.8, "classical_barrier_to_nonradiative_capture_eV": 0.12, "emission_peak_if_radiative_eV": 0.42, "emission_width_at_300_K_eV": 0.33}}, "bader_charges": {"method": "Bader's partition of r²SCAN+rVV10's density in our DFT code, on VASP's structures and spins, in units of e. They are usually much smaller than formal charges.", "by_the_cell's_charge": {"+1": {"guest": -0.7, "atom_that_it_replaces": -0.66, "nearest_neighbours": [{"element": "Mo", "count": 3, "mean_charge": 1.39, "in_the_perfect_crystal": 1.32}]}, "0": {"guest": -0.72, "atom_that_it_replaces": -0.66, "nearest_neighbours": [{"element": "Mo", "count": 2, "mean_charge": 1.39, "in_the_perfect_crystal": 1.32}]}, "−1": {"guest": -0.73, "atom_that_it_replaces": -0.66, "nearest_neighbours": [{"element": "Mo", "count": 2, "mean_charge": 1.37, "in_the_perfect_crystal": 1.32}]}}}, "second_code": {"method": "Our DFT code repeated the stable states in r²SCAN+rVV10 as single points on VASP's structures and spins, with its own PAW files and its own energies of the elements. It then searched each for a lower electronic state, with the spin free and the atoms held. The structures, the band edges, any change in a larger supercell and any hydrogen-like estimate are taken from the first calculation, so those aren't checked.", "levels_above_valence_band": {"(+1/0)": {"VASP_eV": 0.79, "dft_eV": 0.79, "difference_as_percent_of_the_gap": -0.1}, "(0/−1)": {"VASP_eV": 1.35, "dft_eV": 1.35, "difference_as_percent_of_the_gap": 0.1}}, "formation_energy_from_the_elements_in_mid_gap": {"VASP_eV": -0.65, "dft_eV": -0.62, "difference_as_percent": 4.5}, "search_by_charge": {"+1": "It found no state more than 0.05 eV lower.", "0": "It found no state more than 0.05 eV lower.", "−1": "It found no state more than 0.05 eV lower."}}, "g0w0": {"method": "Our DFT code ran G₀W₀ from r²SCAN, without spin–orbit coupling, on the host's own cell, with a k-mesh of 5×5×2, and on the defect's closed shells, with the supercell's 54 sites and one k-point. A closed shell's quasiparticle gives the level with the atoms held, and our own code corrects that for the cell's size, taking its charge as a point. It also adds the change that treating the layers as dielectric slabs makes to r²SCAN+rVV10's level in that cell. VASP's energy of the relaxation that follows is added where an electron leaves, and subtracted where one arrives. A level that takes several electrons at once is the mean of its steps. These levels weren't converged in the cell's size or checked against measurements, and a d or f level can depend strongly on the functional from which G₀W₀ starts.", "host's_gap_eV": 1.42, "levels": {"(+1/0)": {"r²SCAN+rVV10's_level_as_percent_of_HSE06's_gap": 53, "G₀W₀'s_level_above_its_valence_band_eV": 0.72, "as_percent_of_its_gap": 51, "steps": [{"from_charge": 1, "to_charge": 0, "G₀W₀'s_level_with_the_atoms_held_eV": 0.96, "r²SCAN+rVV10's_relaxation_energy_eV": 0.29, "change_in_a_larger_supercell_eV": 0.05}]}, "(0/−1)": {"r²SCAN+rVV10's_level_as_percent_of_HSE06's_gap": 91, "doubt": "Our DFT code warned of this quasiparticle, or it mixes several of r²SCAN's orbitals.", "G₀W₀'s_level_above_its_valence_band_eV": 1.27, "as_percent_of_its_gap": 90, "steps": [{"from_charge": -1, "to_charge": 0, "G₀W₀'s_level_with_the_atoms_held_eV": 1.12, "r²SCAN+rVV10's_relaxation_energy_eV": 0.15, "change_in_a_larger_supercell_eV": -0.01}]}}}}, "HSE06": {"method": {"name": "HSE06 supercell at one k-point, with the atoms relaxed from where r²SCAN+rVV10 left them after a search in PBEsol, and corrected for its size, with r²SCAN+rVV10's changes of energy in a larger supercell of 114 atoms at four k-points", "program": "Our DFT code, after the semilocal runs in VASP 6.6.1, with our own scripts for the search, the relaxations and the size correction", "known_error": "As it's run here, 19 levels of single donors were 0.10 eV from measured ones on average, or 32% of their mean depth. It gave no value for 1 more, which may be the harder ones. The tests of the method as it's run here weren't blind: the calculation, and our rules for which values count, were refined after results on those cases had been seen, though nothing was fitted to them. With an earlier build of VASP, no larger supercell and the atoms held, a blind test missed our pass mark on 20 donors, whose depths were 0.13 eV from measured ones on average (59% of the mean depth)."}, "values": {"host_band_gap_eV": 1.35, "stable_charges": [1, 0, -1], "transition_levels": [{"charges": "+1/0", "above_valence_band_eV": 0.58, "below_conduction_band_eV": 0.77}, {"charges": "0/-1", "above_valence_band_eV": 1.27, "below_conduction_band_eV": 0.08}], "capture_of_a_carrier": {"check_of_the_relaxation_energy": {"method": "r²SCAN+rVV10 in VASP, on its own structures, corrected for each cell's size", "in_the_first_supercell_at_one_k_point_eV": 0.29, "in_114_atoms_with_four_k_points_eV": 0.26}, "charge_before": 1, "captures": "electron", "zero_phonon_line_eV": 0.77, "relaxation_energy_eV": 0.35, "mean_phonon_energy_meV": 24, "huang_rhys_factor": 14.6, "classical_barrier_to_nonradiative_capture_eV": 0.13, "emission_peak_if_radiative_eV": 0.42, "emission_width_at_300_K_eV": 0.33}}}, "DD-RSH-CAM": {"method": {"name": "DD-RSH-CAM supercell at one k-point, with the atoms relaxed from where r²SCAN+rVV10 left them after a search in PBEsol, and corrected for its size, with r²SCAN+rVV10's changes of energy in a larger supercell of 114 atoms at four k-points", "program": "Our DFT code, after the semilocal runs in VASP 6.6.1, with our own scripts for the search, the relaxations and the size correction", "known_error": "As it's run here, 20 levels of single donors were 0.15 eV from measured ones on average, or 50% of their mean depth, and mostly too deep. The tests of the method as it's run here weren't blind: the calculation, and our rules for which values count, were refined after results on those cases had been seen, though nothing was fitted to them. With an earlier build of VASP, no larger supercell and the atoms held, a blind test missed our pass mark on 17 donors, whose depths were 0.19 eV from measured ones on average (79% of the mean depth)."}, "values": {"host_band_gap_eV": 1.38, "stable_charges": [1, 0, -1], "transition_levels": [{"charges": "+1/0", "above_valence_band_eV": 0.56, "below_conduction_band_eV": 0.82}, {"charges": "0/-1", "above_valence_band_eV": 1.28, "below_conduction_band_eV": 0.1}]}}}, "formation_energy_from_the_elements_in_mid_gap": {"about": "The guest comes from its element at 0 K, and any atom that it replaces returns to its own, so no compound limits their chemical potentials. The Fermi level is in the middle of HSE06's gap, and each method has its own lowest charge there. The elements have r²SCAN's structures and magnetic orders in each method, but for weak moments and moves worth under 0.05 eV, and any change that r²SCAN found in a larger supercell is added in each. Unless it's noted otherwise, the r²SCAN and rev-vdW-DF2 values are VASP's, shifted by our DFT code's difference from it on single points in r²SCAN. The HSE06 value comes from the same code and supercells as its levels, with no dispersion forces. The rev-vdW-DF2 value comes from single points in VASP on r²SCAN's structures and spins, at each charge within 0.5 eV of the lowest in r²SCAN. HSE06's and rev-vdW-DF2's formation energies haven't been checked against measurements. The charge in mid-gap is +1 in r²SCAN+rVV10, 0 in HSE06, +1 in rev-vdW-DF2.", "r²SCAN+rVV10": {"program": "VASP, shifted towards our DFT code", "charge": 1, "energy_eV": -0.62}, "HSE06": {"program": "our DFT code", "charge": 0, "energy_eV": -0.37, "by_charge_with_fermi_level_at_valence_band_top_eV": {"+1": -0.95, "0": -0.37, "−1": 0.9}}, "rev-vdW-DF2": {"program": "VASP, shifted towards our DFT code", "charge": 1, "energy_eV": -0.36}, "agreement": {"on_the_sign": "they agree", "spread_eV": 0.26, "spread_as_percent_of_the_mean_size": 58}}, "explaining_quantities": {"about": "These are for the first supercell, and the charges that came out stable, except those whose energy is only an estimate. Each functional relaxes from the last one's structure, and stops once it's predicted to gain under 8 meV more (16 in r²SCAN, after its first step), so distances may be a few hundredths of an Å off its own minimum, or still the last one's. One k-point can split bonds that should be equal, by as much as 6% for a soft centre in a narrow gap, and so a splitting of that size doesn't show a real distortion. A guest's move off its site may be false too. Orbitals are Kohn–Sham ones at the supercell's one k-point, which misses the band edges, and count from that functional's own valence-band top with no correction for the cell's charge, so they aren't transition levels. The nearest atoms needn't all be bonded.", "host_band_edges_on_r²SCAN+rVV10's_structure_with_the_mean_potentials_aligned": {"r²SCAN+rVV10": {"valence_band_top_eV": 0.0, "conduction_band_bottom_eV": 1.02}, "HSE06": {"valence_band_top_eV": -0.29, "conduction_band_bottom_eV": 1.19}}, "host_static_permittivity_in_r²SCAN_principal_values": [5.8, 14.8, 14.8], "r²SCAN+rVV10": {"moments_and_shares": "within VASP's atomic spheres", "nearest_atoms_of_the_replaced_atom_Å": {"Mo": [2.4, 2.4, 2.4]}, "by_charge": {"+1": {"no_atom_moved_in_this_functional": true, "nearest_atoms_Å": {"Mo": [2.21, 2.21, 2.21]}, "guest_off_its_site_Å": 0.31, "largest_move_of_a_host_atom_Å": 0.04, "the_cell's_moment_μB": 0, "highest_filled_orbital": {"eV": -0.38, "percent_on_the_guest": 0}, "lowest_empty_orbital": {"eV": 0.59, "percent_on_the_guest": 6}}, "0": {"no_atom_moved_in_this_functional": true, "nearest_atoms_Å": {"Mo": [2.15, 2.16, 2.65]}, "guest_off_its_site_Å": 0.36, "largest_move_of_a_host_atom_Å": 0.13, "the_cell's_moment_μB": 1, "moment_on_the_guest_μB": 0.05, "highest_filled_orbital": {"eV": 0.19, "percent_on_the_guest": 6}, "lowest_empty_orbital": {"eV": 1.09, "percent_on_the_guest": 4}}, "-1": {"no_atom_moved_in_this_functional": true, "nearest_atoms_Å": {"Mo": [2.15, 2.17], "S": [2.79]}, "guest_off_its_site_Å": 0.48, "largest_move_of_a_host_atom_Å": 0.17, "the_cell's_moment_μB": 0, "highest_filled_orbital": {"eV": 0.89, "percent_on_the_guest": 4}, "lowest_empty_orbital": {"eV": 1.29, "percent_on_the_guest": 0}}}}, "HSE06": {"moments_and_shares": "Hirshfeld's and Voronoi's, in our DFT code", "nearest_atoms_of_the_replaced_atom_Å": {"Mo": [2.39, 2.39, 2.39]}, "by_charge": {"+1": {"no_atom_moved_in_this_functional": true, "nearest_atoms_Å": {"Mo": [2.2, 2.2, 2.2]}, "guest_off_its_site_Å": 0.31, "largest_move_of_a_host_atom_Å": 0.04, "the_cell's_moment_μB": 0, "highest_filled_orbital": {"eV": -0.42, "percent_on_the_guest": 0}, "lowest_empty_orbital": {"eV": 1.02, "percent_on_the_guest": 4}}, "0": {"nearest_atoms_Å": {"Mo": [2.14, 2.14, 2.66]}, "guest_off_its_site_Å": 0.35, "largest_move_of_a_host_atom_Å": 0.14, "the_cell's_moment_μB": 1, "moment_on_the_guest_μB": 0.05, "highest_filled_orbital": {"eV": -0.16, "percent_on_the_guest": 7}, "lowest_empty_orbital": {"eV": 1.55, "percent_on_the_guest": 3}}, "-1": {"nearest_atoms_Å": {"Mo": [2.13, 2.15], "S": [2.8]}, "guest_off_its_site_Å": 0.48, "largest_move_of_a_host_atom_Å": 0.19, "the_cell's_moment_μB": 0, "highest_filled_orbital": {"eV": 0.83, "percent_on_the_guest": 6}, "lowest_empty_orbital": {"eV": 1.65, "percent_on_the_guest": 0}}}}, "DD-RSH-CAM": {"moments_and_shares": "Hirshfeld's and Voronoi's, in our DFT code", "nearest_atoms_of_the_replaced_atom_Å": {"Mo": [2.39, 2.39, 2.39]}, "by_charge": {"+1": {"no_atom_moved_in_this_functional": true, "nearest_atoms_Å": {"Mo": [2.2, 2.2, 2.2]}, "guest_off_its_site_Å": 0.31, "largest_move_of_a_host_atom_Å": 0.04, "the_cell's_moment_μB": 0, "highest_filled_orbital": {"eV": -0.4, "percent_on_the_guest": 0}, "lowest_empty_orbital": {"eV": 1.04, "percent_on_the_guest": 4}}, "0": {"nearest_atoms_Å": {"Mo": [2.13, 2.13, 2.66]}, "guest_off_its_site_Å": 0.36, "largest_move_of_a_host_atom_Å": 0.15, "the_cell's_moment_μB": 1, "moment_on_the_guest_μB": 0.05, "highest_filled_orbital": {"eV": -0.19, "percent_on_the_guest": 6}, "lowest_empty_orbital": {"eV": 1.56, "percent_on_the_guest": 3}}, "-1": {"nearest_atoms_Å": {"Mo": [2.12, 2.15], "S": [2.79]}, "guest_off_its_site_Å": 0.49, "largest_move_of_a_host_atom_Å": 0.19, "the_cell's_moment_μB": 0, "highest_filled_orbital": {"eV": 0.82, "percent_on_the_guest": 6}, "lowest_empty_orbital": {"eV": 1.66, "percent_on_the_guest": 0}}}}}, "structure": {"host": {"relaxed_in": "r²SCAN+rVV10", "relaxed_by": "our DFT code", "cell": {"a": 3.173, "c": 12.436}, "sites": [["Mo", "2c", "1/3", "2/3", 0.25], ["S", "4f", "1/3", "2/3", 0.6249]], "starting_structure": "a measured one from the Crystallography Open Database"}, "defect_in_r²SCAN+rVV10": {"supercell_vectors_Å": [[9.52, 0.0, 0.0], [4.76, 8.244, 0.0], [0.0, 0.0, 12.436]], "the_16_nearest_atoms_from_the_guest_by_charge_Å": {"+1": [["Mo", -1.58, -0.91, 1.24], ["Mo", 1.58, -0.91, 1.25], ["Mo", 0.0, 1.83, 1.25], ["S", -0.01, 0.0, 2.79], ["S", 3.14, 0.0, -0.32], ["S", 1.57, -2.72, -0.33], ["S", 1.57, 2.73, -0.32], ["S", -1.57, -2.73, -0.32], ["S", -3.15, 0.0, -0.32], ["S", -1.57, 2.73, -0.33], ["Mo", 0.01, -3.64, 1.24], ["Mo", -3.15, 1.83, 1.24], ["Mo", 3.16, 1.83, 1.24], ["S", -1.58, -0.91, -3.42], ["S", 1.59, -0.91, -3.42], ["S", 0.0, 1.83, -3.42]], "0": [["Mo", -1.56, -0.63, 1.33], ["Mo", 1.57, -0.63, 1.34], ["Mo", 0.0, 2.21, 1.47], ["S", 0.0, 0.31, 2.88], ["S", 1.58, -2.45, -0.21], ["S", -1.58, -2.46, -0.2], ["S", 3.14, 0.31, -0.21], ["S", -3.14, 0.3, -0.21], ["S", 1.55, 3.01, -0.17], ["S", -1.55, 3.01, -0.18], ["Mo", 0.01, -3.35, 1.36], ["S", -1.58, -0.61, -3.3], ["S", 1.59, -0.61, -3.3], ["S", 0.0, 2.13, -3.3], ["Mo", -3.15, 2.13, 1.36], ["Mo", 3.17, 2.13, 1.36]], "-1": [["Mo", -1.52, -0.45, 1.44], ["Mo", 1.56, -0.43, 1.45], ["S", 1.6, -2.29, -0.07], ["S", -1.58, -2.31, -0.06], ["Mo", 0.03, 2.39, 1.66], ["S", 0.01, 0.48, 3.02], ["S", -3.13, 0.49, -0.08], ["S", 3.15, 0.51, -0.08], ["S", -1.5, 3.17, -0.01], ["Mo", 0.02, -3.18, 1.5], ["S", 1.55, 3.17, -0.02], ["S", -1.56, -0.43, -3.14], ["S", 1.6, -0.43, -3.15], ["S", 0.02, 2.31, -3.15], ["S", -1.57, -2.23, 3.04], ["S", 1.61, -2.22, 3.04]]}}}, "notes": {"on all the methods": ["Charges from +1 to −1 were calculated, in a supercell of 54 atoms whose images lie 9.5 Å apart. There, at one mean-value k-point, away from Γ, VASP relaxed 41 defect structures with PBEsol, and then, with r²SCAN+rVV10, the best at each charge that the defect held. A relaxation stops, often at its first step in the second functional, once it is predicted to gain under 4 meV more in the first or 8 meV in the second (16 after its first step), and that gain is counted. One that runs out of steps may have up to 50 meV left. The size correction (after Kumagai and Oba) uses a static permittivity of 5.8 to 14.8 by axis. That correction takes the crystal as uniform, and served for the search's comparisons of sites, structures and spins in PBEsol and r²SCAN+rVV10, and for relaxation energies. For the formation energies and levels it was then replaced, in each functional and supercell, by a like correction for a Gaussian charge in a stack of dielectric slabs, one for each layer, with 0.7 Å of vacuum between them and the same overall permittivities. That includes a dipole across the nearest gap between layers, whose size was matched to the far atoms' potentials. None of the tests against measurements used the slabs. Of the structures in PBEsol, 28 began from random distortions, at charges of +1, 0 and −1. Where PBEsol left other forms near the best there, the lowest few were relaxed in r²SCAN+rVV10 too. Last, four in PBEsol began from the best structure of a nearby charge. That stage found no clearly lower state that is counted.", "Each layer's mean position in its plane was held, since in a supercell one defect can make whole layers slide, as it couldn't in a large crystal.", "Only the nearest neighbours are listed, so longer bonds may be left out.", "Every value leaves out spin–orbit coupling, which in r²SCAN+rVV10 hardly changes the host's gap.", "The host was relaxed with its symmetry kept. On a coarser k-mesh that both codes took, VASP's gap with the supercell's PAW files differs from our DFT code's in HSE06 by +0.013 eV (+0.9%), and in DD-RSH-CAM by +0.011 eV (+0.7%).", "DD-RSH-CAM's share of exact exchange comes from the electronic permittivity in r²SCAN, and wasn't made self-consistent. Fitted to the screening in the random-phase approximation on r²SCAN's bands, its inverse range is 1.39 Å⁻¹.", "The search can still miss a lower structure. In 91 settled defects of a random sample, twelve further random starting structures at each charge that they held lowered the least energy at some Fermi level by over 0.1 eV in 11, in r²SCAN's first supercell. The median of those falls was 0.4 eV (17% of the gap), and the largest 1.9 eV. Counting unstable charges too, 27 of 424 states fell by over 0.1 eV. This record's values include no such further random structures.", "To scale any error here, 0.1 eV is 6.8% of this crystal's gap in HSE06. The tests and other runs of ours that the methods' notes cite mostly used earlier builds of the programs."], "on r²SCAN+rVV10": ["Aligned by the mean electrostatic potential, HSE06's valence-band top lies 0.29 eV below r²SCAN+rVV10's, and its conduction-band bottom 0.17 eV above r²SCAN+rVV10's, whose gap is 1.02 eV with the supercell's settings. Unless it is said below, a deep level stays put while those edges move, so its depth changes by that edge's shift.", "With r²SCAN+rVV10, VASP also relaxed the states that are stable or nearly so in a larger supercell, of 114 atoms whose images lie 13.8 Å apart, and corrected them likewise. That changed their energies by −0.02 eV at +1, +0.03 eV at 0 and +0.02 eV at −1. In that cell they and the perfect crystal were last relaxed with four k-points in place of one, which by itself changed their energies by up to 0.01 eV. The results include those changes, while the structures and the relaxation that follows a capture are the first cell's. Any other charge takes the change of the nearest one that was repeated. Counting from the valence-band top, the first cell alone gave (+1/0) at 0.74 eV; (0/−1) at 1.35 eV.", "At a charge of +1, it has 3 Mo at 2.21 Å, where S had 3 Mo at 2.40 Å, and lies 0.3 Å off the site. At a charge of 0, with one unpaired electron and 74% of the atoms' spin on one Mo, it has 2 Mo at 2.15 Å, where S had 3 Mo at 2.40 Å (of which 1 Mo is now 2.65 Å away), and lies 0.4 Å off the site. At a charge of −1, it has 2 Mo at 2.15 to 2.17 Å, where S had 3 Mo at 2.40 Å (of which 1 Mo is now 2.92 Å away), and lies 0.5 Å off the site.", "At a charge of 0 the defect can capture a hole from the valence-band top, which frees 0.79 eV. The atoms then move, by 2.2 amu^½ Å in mass-weighted distance, and give 0.36 eV to phonons, so the emission peaks at 0.42 eV. By the forces that set off that motion, the phonons' mean energy is 24 meV, and so the Huang–Rhys factor is 15. That makes the band 0.22 eV wide at half its height in the cold, and 0.33 eV at 300 K. The two states' parabolas cross 0.12 eV up, which is the classical barrier to capture without light. Any error in HSE06's gap passes into these energies. Stiff modes rule the phonons' mean energy, so the Huang–Rhys factor is a lower bound. In our tests of an earlier version of this method in GaN, emission peaks were 0.15 to 0.9 eV too low, or 4 to 26% of its gap.", "F₂ is taken as no richer than at 1000 K and 1 bar, and all else is at 0 K.", "The level (0/−1) lies inside r²SCAN's own conduction band, and would leave the gap if it moved with that edge to HSE06's.", "The chemical potentials rest on energies at 0 K in r²SCAN+rVV10, by our DFT code, of the elements, the host and any competing phases, each relaxed within its symmetry and searched for lower magnetic states in small cells. Those phases were picked from lists of known and predicted crystals by earlier calculations and learned potentials' estimates, so one may have been missed. Unmeasured cells that seem to be only the host with a little of the guest weren't counted."], "on HSE06": ["Our DFT code then relaxed the perfect cell and three of the defect's structures in HSE06, on the same lattice but without dispersion forces. The perfect cell's atoms moved by up to 0.02 Å, which gained 0.14 eV, and the defect's structures were given the same moves beforehand. The valence-band top and the gap of 1.35 eV are HSE06's by our DFT code for the crystal's own cell, whose atoms were relaxed likewise, but on a k-mesh and with its symmetry kept. That narrowed the gap by 0.13 eV.", "At each structure's end our DFT code searched for a lower electronic state, with the net spin free. The atoms were held in that search, so it can miss a state that is lower only once they have moved. For the states that count it found none more than 0.03 eV lower.", "With r²SCAN+rVV10, VASP also relaxed the states that are stable or nearly so in a larger supercell, of 114 atoms whose images lie 13.8 Å apart, and corrected them likewise. That changed their energies by −0.02 eV at +1, +0.03 eV at 0 and +0.02 eV at −1. In that cell they and the perfect crystal were last relaxed with four k-points in place of one, which by itself changed their energies by up to 0.01 eV. HSE06 wasn't run in that cell, and its energies at those charges are given the same changes. Any other charge takes the change of the nearest one that was repeated.", "As the Fermi level rises through the gap, the defect's charge goes from +1 to 0, then −1. (+1/0) lies 0.58 eV above the valence-band top and 0.77 eV below the conduction-band bottom. (0/−1) lies 1.27 eV above the valence-band top and 0.08 eV below the conduction-band bottom.", "Counting from the valence-band top, the study from r²SCAN+rVV10's energies, in HSE06's gap of 1.48 eV on r²SCAN's structure, has (+1/0) at 0.79 eV; (0/−1) at 1.35 eV.", "At a charge of +1, it has 3 Mo at 2.20 Å, where S had 3 Mo at 2.39 Å, and lies 0.3 Å off the site. At a charge of 0, with one unpaired electron and 73% of the atoms' spin on one Mo, it has 2 Mo at 2.14 Å, where S had 3 Mo at 2.39 Å (of which 1 Mo is now 2.66 Å away), and lies 0.4 Å off the site. At a charge of −1, it has 2 Mo at 2.14 Å, where S had 3 Mo at 2.39 Å (of which 1 Mo is now 2.92 Å away), and lies 0.5 Å off the site.", "The defect's own relaxation in HSE06 gained 0.00 eV at +1, 0.01 eV at 0 and 0.01 eV at −1.", "At a charge of +1 the defect can capture an electron from the conduction-band bottom, which frees 0.77 eV. The atoms then move, by 2.3 amu^½ Å in mass-weighted distance, and give 0.35 eV to phonons, so the emission peaks at 0.42 eV. By the forces that set off that motion, the phonons' mean energy is 24 meV, and so the Huang–Rhys factor is 15. That makes the band 0.21 eV wide at half its height in the cold, and 0.33 eV at 300 K. The two states' parabolas cross 0.13 eV up, which is the classical barrier to capture without light. Any error in HSE06's gap passes into these energies. Stiff modes rule the phonons' mean energy, so the Huang–Rhys factor is a lower bound. This hybrid's light, as it's calculated here, wasn't checked against measurement.", "The level (0/−1) lies so near the conduction-band bottom that the charge −1 may not be stable."], "on DD-RSH-CAM": ["Our DFT code then relaxed the perfect cell and three of the defect's structures in DD-RSH-CAM, on the same lattice but without dispersion forces. The perfect cell's atoms moved by up to 0.02 Å, which gained 0.14 eV, and the defect's structures were given the same moves beforehand. The valence-band top and the gap of 1.38 eV are DD-RSH-CAM's by our DFT code for the crystal's own cell, whose atoms were relaxed likewise, but on a k-mesh and with its symmetry kept. That narrowed the gap by 0.11 eV. DD-RSH-CAM's share of exact exchange falls from 100% at short range to 8% at long range, which is the inverse of the crystal's electronic permittivity, and is half way between at 0.3 Å. Where a band edge is made of d levels whose shell isn't full, DD-RSH-CAM's gap can be far too wide: by 1 to 3 eV in the monoxides from MnO to NiO (Liu et al., 2020, J. Phys.: Condens. Matter 32, 015502). In our tests it is 0.7 eV too wide in TiO₂, whose shell is empty, and in LiCoO₂, whose cobalt has no moment, it is 6.5 eV where HSE06 gives 4.2.", "At each structure's end our DFT code searched for a lower electronic state, with the net spin free. The atoms were held in that search, so it can miss a state that is lower only once they have moved. For the states that count it found none more than 0.03 eV lower.", "With r²SCAN+rVV10, VASP also relaxed the states that are stable or nearly so in a larger supercell, of 114 atoms whose images lie 13.8 Å apart, and corrected them likewise. That changed their energies by −0.02 eV at +1, +0.03 eV at 0 and +0.02 eV at −1. In that cell they and the perfect crystal were last relaxed with four k-points in place of one, which by itself changed their energies by up to 0.01 eV. DD-RSH-CAM wasn't run in that cell, and its energies at those charges are given the same changes. Any other charge takes the change of the nearest one that was repeated.", "As the Fermi level rises through the gap, the defect's charge goes from +1 to 0, then −1. (+1/0) lies 0.56 eV above the valence-band top and 0.82 eV below the conduction-band bottom. (0/−1) lies 1.28 eV above the valence-band top and 0.10 eV below the conduction-band bottom.", "Counting from the valence-band top, the study from r²SCAN+rVV10's energies, in HSE06's gap of 1.5 eV, has (+1/0) at 0.79 eV; (0/−1) at 1.35 eV. That puts (+1/0) 0.69 eV and (0/−1) 0.13 eV below HSE06's conduction-band bottom.", "At a charge of +1, it has 3 Mo at 2.20 Å, where S had 3 Mo at 2.39 Å, and lies 0.3 Å off the site. At a charge of 0, with one unpaired electron and 74% of the atoms' spin on one Mo, it has 2 Mo at 2.13 Å, where S had 3 Mo at 2.39 Å (of which 1 Mo is now 2.66 Å away), and lies 0.4 Å off the site. At a charge of −1, it has 2 Mo at 2.13 Å, where S had 3 Mo at 2.39 Å (of which 1 Mo is now 2.92 Å away), and lies 0.5 Å off the site.", "The defect's own relaxation in DD-RSH-CAM gained 0.00 eV at +1, 0.01 eV at 0 and 0.02 eV at −1.", "At a charge of +1 the defect can capture an electron from the conduction-band bottom, which frees 0.82 eV. The atoms then move, by 2.4 amu^½ Å in mass-weighted distance, and give 0.35 eV to phonons, so the emission peaks at 0.47 eV. By the forces that set off that motion, the phonons' mean energy is 22 meV, and so the Huang–Rhys factor is 16. That makes the band 0.21 eV wide at half its height in the cold, and 0.33 eV at 300 K. The two states' parabolas cross 0.15 eV up, which is the classical barrier to capture without light. Any error in DD-RSH-CAM's gap passes into these energies. Stiff modes rule the phonons' mean energy, so the Huang–Rhys factor is a lower bound. This hybrid's light, as it's calculated here, wasn't checked against measurement.", "The level (0/−1) lies so near the conduction-band bottom that the charge −1 may not be stable."]}, "run_times": ["HSE06 single point, with a search for lower states, in our DFT code (54 atoms): 591 s on 8 vCPUs (AMD EPYC).", "HSE06 relaxation, with a search for lower states, in our DFT code, 5 runs (54 atoms): 285 to 1,879 s each on 8 vCPUs (AMD EPYC, Intel Xeon).", "HSE06 band edges of the host in our DFT code, 2 runs (6 atoms): 8 to 14 s each on 16 vCPUs (AMD EPYC).", "HSE06 relaxation of the host's own cell in our DFT code (6 atoms): 13 s on 8 vCPUs (AMD EPYC).", "DD-RSH-CAM single point, with a search for lower states, in our DFT code (54 atoms): 764 s on 8 vCPUs (AMD EPYC).", "DD-RSH-CAM relaxation, with a search for lower states, in our DFT code, 5 runs (54 atoms): 687 to 1,878 s each on 8 vCPUs (AMD EPYC, Intel Xeon).", "DD-RSH-CAM band edges of the host in our DFT code, 2 runs (6 atoms): 14 to 20 s each on 16 vCPUs (AMD EPYC, Intel Xeon).", "DD-RSH-CAM relaxation of the host's own cell in our DFT code (6 atoms): 11 s on 8 vCPUs (AMD EPYC).", "HSE06 single point, with a search for lower states, in our DFT code (54 atoms): 42 s on one H200.", "DD-RSH-CAM single point, with a search for lower states, in our DFT code (54 atoms): 42 s on one H200.", "HSE06 single point of a reference in our DFT code, 2 runs (2 to 32 atoms): 5 to 114 s each on 8 vCPUs (AMD EPYC).", "r²SCAN+rVV10 single point, with a search for lower states, in our DFT code, 4 runs (54 atoms): 67 to 89 s each on 8 vCPUs (AMD EPYC).", "r²SCAN+rVV10 single point of a reference in our DFT code, 2 runs (2 to 32 atoms): 4 to 9 s each on 8 vCPUs (AMD EPYC).", "G₀W₀ of the host in our DFT code (6 atoms): 7 s on 16 vCPUs (AMD EPYC).", "G₀W₀ of a doped supercell in our DFT code, 2 runs (54 atoms): 50 to 59 s each on 16 vCPUs (AMD EPYC)."]}